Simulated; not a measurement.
{"formula": "BaTmFe4O7", "space_group": "P2_1", "property": "dielectric response", "method": {"name": "r²SCAN+U (U = 2.5 eV on Fe) finite displacements for the vibrations and the Born charges, by forces and Berry phases, and HSE06 perturbation theory for the electronic permittivity, at 0 K, in its magnetic order", "program": "our DFT code", "known_error": "In our tests of this method on magnetic insulators in which HSE06 gave a value, most of them with a U, the electronic permittivity was typically 5% from the measured one (12 crystals, whose mean errors reached 10%), and the static one typically 7% (15, many measured at room temperature, whose mean errors reached 21%), but no tested crystal had 4f in the core."}, "notes": ["Perturbation theory here doesn't take r²SCAN with spin, so the electronic permittivity is HSE06's, on the same structure.", "The indices and the reflectance, at normal incidence, hold well below the gap and above the vibrations, and the polarisability is by Clausius and Mossotti's relation. A single permittivity is a mean over directions, and the single index and the reflectance follow from the mean electronic permittivity. The principal indices are listed lowest first, and the birefringence is their spread.", "Tensors have x along a and y in the plane of a and b, and a Born tensor is that of the atom at its site's listed position, with a row for each direction of the field. An element's sites are numbered in the structure's order.", "The listed frequencies are harmonic, at Γ and transverse, with each degenerate set given once. Stability away from Γ wasn't calculated.", "The static permittivity is for a cell that keeps its shape, so it leaves out any part from a piezoelectric strain.", "The remaining notes are on the crystal's structure and ground state.", "Tm is calculated as trivalent, with its 4f electrons held in the core, so their moment and levels are left out. Its PAW file is pslibrary's, regenerated with an added f projector that was set by agreement with VASP.", "Tm's empty 4f level may really lie below the conduction band, and narrow the gap.", "In our tests on oxides, the gap in r²SCAN with a U missed measured ones by 0.5 eV on average, and was about as often too wide as too narrow.", "r²SCAN+U can choose the wrong magnetic order, or give one to a crystal that really has none.", "With a U, an order of the d orbitals can distort a crystal far more than it really does."], "caution": "The crystal's structure or ground state is in some doubt; see the notes after the results.", "structure": {"cell": {"a": 6.247, "b": 9.094, "c": 6.261, "beta": 90.95}, "sites": [["Ba", "2a", 0.2317, 0, 0.2645], ["Tm", "2a", 0.2453, 0.2525, 0.7506], ["Fe", "2a", 0.0084, 0.8734, 0.7674], ["Fe", "2a", 0.2473, 0.6267, 0.4969], ["Fe", "2a", 0.2834, 0.6305, 0.9736], ["Fe", "2a", 0.496, 0.8714, 0.7343], ["O", "2a", 0.0294, 0.2425, 0.4625], ["O", "2a", 0.0424, 0.7763, 0.0354], ["O", "2a", 0.2204, 0.494, 0.7417], ["O", "2a", 0.2376, 0.4955, 0.2337], ["O", "2a", 0.2434, 0.0024, 0.7219], ["O", "2a", 0.438, 0.2216, 0.0487], ["O", "2a", 0.4637, 0.7757, 0.4384]], "relaxed_in": "r²SCAN+U (U = 2.5 eV on Fe)", "starting_structure": "a calculated one from the Materials Project"}, "values": {"static_permittivity": 15.4, "electronic_permittivity": 4.4, "ionic_permittivity": 11.0, "refractive_index": 2.1, "principal_refractive_indices": [2.073, 2.101, 2.12], "birefringence": 0.048, "reflectance_below_the_gap": 0.126, "electronic_polarisability_Å3_per_formula_unit": 22.6, "static_permittivity_tensor": [[15.1, 0, -1.0], [0, 13.9, 0], [-1.0, 0, 17.2]], "electronic_permittivity_tensor": [[4.41, 0, 0.1], [0, 4.41, 0], [0.1, 0, 4.38]], "born_charges_e": [{"site": "Ba", "mean": 2.74, "tensor": [[2.73, 0.09, -0.08], [-0.08, 2.88, -0.14], [0.18, -0.04, 2.61]]}, {"site": "Tm", "mean": 4.25, "tensor": [[4.16, -0.15, 0.2], [-0.25, 4.15, 0.07], [-0.08, -0.15, 4.43]]}, {"site": "Fe1", "mean": 2.88, "tensor": [[3.12, -0.27, 0.07], [-0.43, 2.97, -0.1], [0.2, -0.16, 2.55]]}, {"site": "Fe2", "mean": 2.22, "tensor": [[1.98, 0.14, -0.23], [0.23, 2.33, 0], [-0.11, 0.12, 2.34]]}, {"site": "Fe3", "mean": 1.94, "tensor": [[1.87, 0.55, -0.24], [0.16, 1.71, 0.29], [-0.05, 0.59, 2.23]]}, {"site": "Fe4", "mean": 2.18, "tensor": [[2.25, 0.2, 0.1], [0.02, 2.21, 0.05], [-0.11, 0.05, 2.08]]}, {"site": "O1", "mean": -2.36, "tensor": [[-2.23, -0.09, -0.42], [-0.04, -2.12, 0.42], [-0.64, 0.47, -2.72]]}, {"site": "O2", "mean": -2.14, "tensor": [[-2.08, -0.06, 0.33], [0.22, -1.86, 0.11], [0.42, 0.11, -2.48]]}, {"site": "O3", "mean": -2.27, "tensor": [[-1.66, 0.16, 0.05], [0.02, -2.85, -0.06], [0.09, -0.05, -2.31]]}, {"site": "O4", "mean": -2.41, "tensor": [[-2.5, -0.19, -0.14], [-0.46, -2.48, 0.08], [0.02, -0.13, -2.26]]}, {"site": "O5", "mean": -2.3, "tensor": [[-2.45, -0.18, 0.03], [-0.18, -2.86, 0.06], [0.27, 0.08, -1.6]]}, {"site": "O6", "mean": -2.29, "tensor": [[-2.59, 0.51, -0.2], [-0.03, -1.87, -0.05], [-0.64, 0.07, -2.42]]}, {"site": "O7", "mean": -2.43, "tensor": [[-2.62, -0.24, 0.54], [-0.26, -2.22, 0], [0.45, -0.3, -2.46]]}], "infrared_active_frequencies_cm-1": [61, 64, 67, 71, 74, 80, 81, 92, 95, 98, 99, 101, 108, 112, 114, 117, 120, 124, 141, 149, 153, 161, 169, 177, 178, 180, 183, 187, 197, 204, 204, 211, 225, 228, 235, 244, 246, 256, 257, 263, 266, 283, 289, 305, 344, 359, 360, 371, 386, 401, 408, 415, 416, 433, 448, 468, 472, 490, 499, 499, 503, 511, 514, 520, 523, 528, 538, 548, 549, 564, 588, 595, 613, 635, 643], "permittivity_that_each_adds": [0.01, 0.09, 0.0, 0.43, 0.02, 0.0, 0.2, 0.4, 0.12, 0.07, 0.88, 0.23, 0.23, 0.06, 0.09, 0.07, 0.01, 0.04, 0.15, 0.06, 0.05, 0.02, 0.08, 0.0, 0.0, 0.99, 0.01, 0.01, 0.44, 0.47, 0.33, 0.27, 0.06, 0.5, 0.01, 0.09, 0.03, 0.22, 0.13, 0.0, 0.54, 0.05, 0.25, 0.29, 0.69, 0.01, 0.05, 0.01, 0.34, 0.45, 0.05, 0.01, 0.19, 0.01, 0.11, 0.19, 0.05, 0.13, 0.1, 0.03, 0.0, 0.01, 0.01, 0.0, 0.2, 0.05, 0.01, 0.02, 0.09, 0.09, 0.02, 0.01, 0.02, 0.01, 0.01], "other_optical_frequencies_cm-1": [], "highest_polar_longitudinal_frequency_cm-1": 653}, "ground_state": {"method": "r²SCAN+U", "program": "our DFT code", "energy_above_hull_meV_per_atom": 36, "magnetic_order_without_4f_moments": "ferrimagnetic", "kind_of_order_is_decided_in_this_method": false}, "notes_on_the_results": {"notes": ["Of the 11.0 that the ions add to the mean permittivity, 0.99 comes from the vibration at 180 cm⁻¹ (kinetic energy 50% Fe, 34% O and 15% Tm) and 0.88 from that at 99 cm⁻¹ (54% Ba, 31% Fe and 11% O). The lowest vibration that adds 0.1 or more is at 71 cm⁻¹ (65% Fe, 23% O and 11% Ba), and adds 0.43. The polar vibrations' mean frequency, weighted by what each adds and taken over inverse squares, is 151 cm⁻¹. That leaves out those under 67 cm⁻¹, which together add only 0.10.", "The lowest optical vibration's kinetic energy is 43% Ba, 29% Fe, 14% Tm and 13% O, and the highest one's 87% O and 13% Fe.", "For comparison, the crystal was relaxed again and calculated wholly in PBEsol, with a U of 3.5 eV on Fe. Its volume there is 1.8% smaller. Its gap on the k-mesh is then 1.44 eV. That gives a mean electronic permittivity of 5.41 and a static one of 16.1, with the lowest vibration at 61 cm⁻¹. That relaxation, and any run in PBEsol with phonons or Berry phases, count in this record's times, but not in its values.", "The remaining notes are on the crystal's structure and ground state.", "The crystal's relaxation began in space group I-4 with 13 atoms in the primitive cell, and didn't keep that symmetry.", "The lowest calculated mixture of competing phases rests on the fitted energy of Fe, with which that metal's compounds are usually off by 0.1 eV for each of its atoms, and seldom by over 0.3. Alloys and other metal-rich compounds of Fe are left out in r²SCAN+U, and one of them might lower the mixture.", "The magnetic order is undecided, since the runs disagree on how the lowest states rank.", "Against the structure on which the magnetic orders were first compared, the lowest one's relaxation strains the crystal by up to 2.7% and shifts atoms by up to 0.19 Å."]}, "run_times": {"this_property": ["Our DFT code, r²SCAN+U finite-difference Γ-point phonons with their ground state (26 atoms, 36 k-points, spin-polarised): 2.0 h on 16 vCPUs (Intel Xeon).", "Our DFT code, r²SCAN+U single point with Berry-phase polarisation, 79 runs (26 atoms, 100 k-points, spin-polarised): 37 s to 3.0 min each on 16 vCPUs, summing to 2.3 h.", "Our DFT code, HSE06 single point (26 atoms, 16 k-points, spin-polarised): 11 min on 16 vCPUs (Intel Xeon).", "Our DFT code, HSE06 DFPT permittivity and Born charges with their ground state (26 atoms, 16 k-points, spin-polarised): 1.9 h on 32 vCPUs (Intel Xeon).", "Our DFT code, PBEsol+U single point, 2 runs (26 atoms, 24 k-points, spin-polarised): 82 s to 2.6 min each on 4 vCPUs (Intel Xeon).", "Our DFT code, PBEsol+U single point (26 atoms, 108 k-points, spin-polarised): 85 s on 16 vCPUs (Intel Xeon).", "Our DFT code, PBEsol+U search for the lowest filling of the orbitals (26 atoms, 8 k-points, spin-polarised, light settings): 2.2 min on 4 vCPUs (Intel Xeon).", "Our DFT code, PBEsol+U relaxation (26 atoms, 24 k-points, spin-polarised, 8 steps): 3.7 min on 16 vCPUs (Intel Xeon).", "Our DFT code, PBEsol+U single point with band energies, 2 runs (26 atoms, 108 k-points, spin-polarised): 3.3 min (bands at 61 k-points) and 4.0 min (bands at 90 k-points) on 16 vCPUs (Intel Xeon).", "Our DFT code, PBEsol+U DFPT Γ-point phonons, permittivity and Born charges with their ground state (26 atoms, 54 k-points, 96-point k-mesh for the field's response in a reduced basis, spin-polarised): 4.8 h on 16 vCPUs (Intel Xeon).", "Together these used 211 vCPU-hours."]}}